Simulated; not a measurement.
{"formula": "ZnSnBiSb", "space_group": "R3m", "property": "electric field gradients and quadrupole couplings", "method": {"name": "r²SCAN+rVV10", "program": "dft", "known_error": "In our tests on 74 crystals, 83 quadrupole couplings of various elements lay typically 10% from the measured ones, and within 25% four times in five, though small ones can be far off."}, "notes": ["The gradients are for atoms at rest. Vzz is the tensor's principal value of largest size. A coupling is the size of eQVzz/h, for the isotope's tabulated quadrupole moment Q (Stone, IAEA, INDC(NDS)-0833, 2021, and for Bi arXiv:2503.19488). The gradients are calculated with harder PAW data than usual, which can change the gradients at elements other than Bi by about a tenth.", "Spin–orbit coupling is left out, which can move the gradients at and beside Sn, Bi and Sb. In our tests it moved some heavy elements' by next to nothing, and Bi's in Bi₂Se₃ by over half."], "caution": "Some of these results are doubtful; see the notes after them.", "structure": {"cell": {"a": 4.526, "c": 21.973}, "sites": [["Zn", "3a", 0, 0, 0], ["Sn", "3a", 0, 0, 0.4872], ["Bi", "3a", 0, 0, 0.356], ["Sb", "3a", 0, 0, 0.877]], "relaxed_in": "r²SCAN+rVV10", "starting_structure": "a calculated one from the Alexandria database"}, "values": {"sites": {"Zn": {"Vzz_1e21_V_per_m2": 4.21, "asymmetry": 0.0, "isotope": "67Zn", "quadrupole_coupling_size_MHz": 12.4, "highest_NQR_line_MHz": 3.73}, "Sn": {"Vzz_1e21_V_per_m2": -9.41, "asymmetry": 0.0}, "Bi": {"Vzz_1e21_V_per_m2": 79.8, "asymmetry": 0.0, "Vzz_axis": "along c (towards a neighbouring Sn)", "isotope": "209Bi", "quadrupole_coupling_size_MHz": 814, "highest_NQR_line_MHz": 136}, "Sb": {"Vzz_1e21_V_per_m2": -15.7, "asymmetry": 0.0, "isotope": "121Sb", "quadrupole_coupling_size_MHz": 207, "highest_NQR_line_MHz": 62.0}}}, "ground_state": {"method": "r²SCAN+rVV10", "program": "dft", "energy_above_hull_meV_per_atom": 84, "magnetic_order": "none"}, "notes_on_the_results": {"notes": ["By Löwdin's projections, Bi's p orbital along the axis of Vzz holds 1.00 electrons, and the two across it 1.47 each on average. These counts move charge from anions to cations, so they compare only between sites with like neighbours, and to about 0.03 electron. In our tests such counts followed large changes of a gradient, but not always those of about 10%.", "At Zn, Sn and Sb, a coarser mesh of k-points may change the gradient by up to a quarter, or by 0.04 × 10²¹ V/m² where it is small.", "The remaining notes are on the crystal's structure and ground state.", "Spin–orbit coupling takes the ground state's density of states at the Fermi level from 0.15 to 0.18 per eV per atom."]}, "run_times": {"this_property": ["r²SCAN+rVV10 single point with electric field gradients, 2 runs (4 atoms, 800 eV cutoff): 35 s (2,916 k-points) and 87 s (8,788 k-points) on 16 vCPUs (AMD EPYC).", "r²SCAN+rVV10 single point (4 atoms, 1,728 k-points): 44 s on 4 vCPUs (AMD EPYC).", "Together these used 35 vCPU-minutes."]}}